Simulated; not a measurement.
{"formula": "Nb5Au2", "space_group": "I4/mmm", "property": "Bader charges", "method": {"name": "r²SCAN, with Bader's analysis of the density", "program": "our DFT code", "known_error": "In our tests on over 100 crystals, our DFT code's and VASP's mean charges of an element differed by 0.01 e in the median, and by about 0.3 e at most, in perchlorates, where our DFT code's match a calculation with all the electrons."}, "notes": ["Sites are numbered by element in the order of the structure's list, and are given only where an element's atoms differ by 0.05 e or more.", "A Bader charge is not an oxidation state: in a salt it's usually smaller, and in an alloy it also counts how the atoms share the space.", "Our own script averages the atoms' charges, and gives any maximum of the density on a bond between two like atoms of a non-metal or metalloid to those atoms.", "Electrons between the atoms, as in an electride, count as an atom's unless the density has a maximum there.", "The values leave out spin–orbit coupling."], "values": {"mean_charges_e": {"Nb": 0.31, "Au": -0.79}, "charges_of_unlike_sites_e": {"Nb1": 0.12, "Nb2": 0.64, "Nb3": 0.09}, "mean_basin_volumes_Å3": {"Nb": 17.1, "Au": 19.8}}, "structure": {"cell": {"a": 3.375, "c": 21.953}, "sites": [["Nb", "2a", 0, 0, 0], ["Nb", "4e", 0, 0, 0.1443], ["Nb", "4e", 0, 0, 0.4254], ["Au", "4e", 0, 0, 0.2859]], "relaxed_in": "r²SCAN", "starting_structure": "a calculated one from the Alexandria database"}, "ground_state": {"method": "r²SCAN", "program": "our DFT code", "energy_above_hull_meV_per_atom": 32, "magnetic_order": "none"}, "run_times": {"this_property": ["Our DFT code, r²SCAN single point with Bader charges (7 atoms, 675 k-points): 16 s on 4 vCPUs (AMD EPYC)."]}}